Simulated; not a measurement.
{"formula": "CoNb4S8", "space_group": "P6_3/mmc", "property": "relaxed structure and formation energy", "method": {"name": "r²SCAN", "program": "dft", "known_error": "On magnetic metals in our tests, it missed measured formation enthalpies by 0.08 eV per atom and volumes by 2% on average. Its competing phases and elements may have used any of our builds. Put on one zero, their energies agreed within 0.13 meV per atom in nine of ten, but about one magnetic run in fifty ended in another state."}, "notes": ["A learned potential took the relaxation's first steps, and DFT finished it. No distortion of lower symmetry was looked for, except any that an order of spins or orbitals brings, so the crystal may be unstable against one.", "The hull is built from a list of measured and predicted phases of these elements, in the same method. Most of those were relaxed by a learned potential and then loosely by DFT, which in a few left the potential's cell as it was.", "In our tests the cohesive energies of 22 transition metals missed by 0.4 eV per atom on average, and a compound carries its elements' errors in proportion.", "The states at the Fermi level are averaged over about 0.1 eV.", "A label such as Nb1 counts that element's sites, in the structure's order.", "Our list of phases has no other structure of this formula, so none was compared.", "Without a U, r²SCAN can turn an insulating sulfide or selenide with moments into a metal, as r²SCAN did GaV₄S₈ in our tests, though most such metals had no gap in HSE06 either.", "r²SCAN can give a metal moments that are too large, or that the real one lacks, and can choose the wrong order."], "values": {"formation_energy_eV_per_atom": -1.211, "energy_above_hull_meV_per_atom": 0, "cohesive_energy_eV_per_atom": 5.37, "band_gap_eV": 0.0, "states_at_fermi_level_per_eV_per_atom": 0.32, "unenhanced_sommerfeld_coefficient_mJ_per_K2_per_mol_of_atoms": 0.76, "density_g_per_cm3": 4.91, "volume_Å3_per_atom": 17.87, "magnetic_order": "antiferromagnetic", "kind_of_order_is_decided_in_this_method": true, "net_moment_μB_per_formula_unit": 0.0, "dimensions_of_bonding": 3, "is_polar": false, "nearest_neighbours_Å": {"Co–S": 2.41, "Nb–S": 2.44}, "neighbours": {"Co": "6 S at 2.41 Å and 2 Nb at 2.99 Å [CoS₆ octahedron]", "Nb1": "6 S at 2.47 Å, 2 Co at 2.99 Å and 6 Nb at 3.35 Å [NbS₆ trigonal prism]", "Nb2": "6 S (2 at 2.44 and 4 at 2.51 Å) and 6 Nb (2 at 3.20, 2 at 3.35 and 2 at 3.49 Å) [NbS₆ trigonal prism]", "S1": "3 Nb at 2.44 Å", "S2": "1 Co at 2.41 Å and 3 Nb (1 at 2.47 and 2 at 2.51 Å)"}, "lowest_mixture_of_other_formulas": [{"formula": "CoNb3S6", "space_group": "P6_322", "share_of_atoms": 0.769, "formation_energy_eV_per_atom": -1.203, "structure_is_from": "the Materials Project"}, {"formula": "NbS2", "space_group": "R3m", "share_of_atoms": 0.231, "formation_energy_eV_per_atom": -1.213, "structure_is_from": "the Materials Project"}], "energy_above_that_mixture_meV_per_atom": -5}, "structure": {"cell": {"a": 6.693, "c": 11.975}, "sites": [["Co", "2a", 0, 0, 0], ["Nb", "2b", 0, 0, 0.25], ["Nb", "6h", 0.4929, 0.9858, 0.25], ["S", "4f", "1/3", "2/3", 0.1166], ["S", "12k", 0.1667, 0.3334, 0.621]], "relaxed_in": "r²SCAN", "before_relaxation": {"source": "a calculated one from the Materials Project", "space_group": "P6_3/mmc", "cell": {"a": 6.716, "c": 12.005}, "sites": [["Co", "2a", 0, 0, 0], ["Nb", "2b", 0, 0, 0.25], ["Nb", "6h", 0.4937, 0.9874, 0.25], ["S", "4f", "1/3", "2/3", 0.1166], ["S", "12k", 0.1667, 0.3334, 0.6205]]}}, "notes_on_the_results": {"notes": ["Through its 6 S, Co shares faces with 2 Nb, and corners with 12 Nb. Through its 6 S, Nb1 shares faces with 2 Co, and edges with 6 Nb. Through its 6 S, Nb2 shares edges with 6 Nb, and corners with 4 Co.", "The formation energy is relative to ferromagnetic fcc Co (lower in r²SCAN than its usual form), bcc Nb and orthorhombic S₈.", "The relaxed crystal is itself among the listed phases, one from the Materials Project, and the Materials Project or the COD lists a sample in its space group."]}, "run_times": {"relaxation_and_ground_state": ["r²SCAN single point, 2 runs (26 atoms): 16 s (32 k-points, spin-polarised) and 24 s (144 k-points, light settings) on 4 vCPUs (AMD EPYC).", "r²SCAN single point, 15 runs (spin-polarised): from 9 s (26 atoms, 75 k-points, light settings) to 88 s (52 atoms, 72 k-points, light settings) on 16 vCPUs, summing to 7.9 min.", "r²SCAN relaxation, 5 runs (26 atoms, spin-polarised): from 26 s (108 k-points, 5 steps) to 66 s (108 k-points, 7 steps) on 16 vCPUs (AMD EPYC), summing to 3.5 min.", "r²SCAN single point with band energies (26 atoms, 320 k-points, bands at 82 k-points, spin-polarised): 46 s on 16 vCPUs (AMD EPYC).", "Together these used 3.3 vCPU-hours."]}}